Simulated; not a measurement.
{"formula": "CuAlS2", "space_group": "I-42d", "property": "core-level binding energy in X-ray photoemission", "of": {"line": "Al 2p3/2"}, "method": {"name": "HSE06 without the valence electrons' spin–orbit coupling, with a core electron taken out of one atom in a supercell of 64 atoms, and the valence electrons relaxed (ΔSCF)", "program": "dft", "known_error": "In our tests without moments, this calculation in HSE06 missed 25 measured lines of B to Ti by 0.45 eV on average, mostly on the low side."}, "notes": ["The hole leaves the supercell charged. The DFT code adds 0.33 eV for its periodic images, with the electrons' permittivity of 5.9 to 6.0 that it gives in r²SCAN.", "Counted from the valence band's top, an energy tells as much of that top as of the atom's charge, and a spectrum that is counted from the Fermi level would lie higher.", "The energies are the calculation's own, with no measured line to set their scale. In the supercell, the DFT code's search for a lower state of the electrons was off. Satellites, vibrations and surfaces are left out.", "The remaining notes are on the crystal's structure and ground state.", "r²SCAN puts Cu's and Ag's filled d levels too high, so such a compound's gap is typically 0.6 to 1.1 eV too narrow, and can close."], "values": {"binding_energy_from_the_valence_band_top_eV": 73.4, "counted_from": "the valence band's top"}, "structure": {"cell": {"a": 5.295, "c": 10.475}, "sites": [["Cu", "4a", 0, 0, 0], ["Al", "4b", 0, 0, 0.5], ["S", "8d", 0.2569, 0.25, 0.125]], "relaxed_in": "r²SCAN", "starting_structure": "a measured one from the Crystallography Open Database"}, "ground_state": {"method": "r²SCAN", "program": "dft", "energy_above_hull_meV_per_atom": 0, "magnetic_order": "none"}, "notes_on_the_results": {"notes": ["The same calculation in plain r²SCAN gives 75.59 eV. Part of that difference is the core's own, and alike in all of the element's crystals."]}, "run_times": {"this_property": ["HSE06 single point (8 atoms, 72 k-points): 12 s on 16 vCPUs (AMD EPYC).", "r²SCAN DFPT permittivity and Born charges with their ground state (8 atoms, 147 k-points, 147-point k-mesh for the density and further k-points of its own for the field's response): 8 s on 16 vCPUs (AMD EPYC).", "pydefect, image-charge correction: 1 s on 4 vCPUs (AMD EPYC).", "HSE06 ΔSCF core-level binding energy from a ground state and a spin-polarised core-hole run (64 atoms, 9 k-points): 15 min on 32 vCPUs (AMD EPYC).", "r²SCAN single point (8 atoms, 72 k-points): 5 s on 4 vCPUs (AMD EPYC).", "r²SCAN ΔSCF core-level binding energy from a ground state and a spin-polarised core-hole run (64 atoms, 9 k-points): 82 s on 16 vCPUs (AMD EPYC).", "Together these used 8.7 vCPU-hours."]}}